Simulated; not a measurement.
{"formula": "Cd2Ge2AsP3", "space_group": "C2", "property": "refractive index and optical absorption", "method": {"name": "r²SCAN by independent particles, moved to HSE06's gap, without excitons, local fields, phonons or spin–orbit coupling", "program": "dft", "known_error": "In our tests on 54 crystals with direct gaps over 1.2 eV, it missed the refractive index measured below the gap by 3% on average, while Abbe numbers were about a quarter too high, and absorption near the edge was often only half the measured."}, "notes": ["The onsets share the error of HSE06's gap. In our tests on 150 semiconductors to which it gave 1 to 4 eV, HSE06 missed the measured gap by 0.3 eV on average, and was up to about 1 eV too narrow in ionic ones."], "caution": "Some of these results are doubtful; see the notes after them.", "values": {"refractive_index_at_long_wavelengths": 3.27, "electronic_permittivity": 10.7, "refractive_index_at_589_nm": 3.98, "refractive_index_at_589_nm_by_polarisation": {"at 4° from c": 3.95, "along b": 3.96, "nearly perpendicular to the bc plane": 4.02}, "birefringence_at_long_wavelengths": 0.026, "birefringence_at_589_nm": 0.076, "abbe_number": null, "onset_of_direct_absorption_at_1_per_μm_eV": 1.57, "onset_above_band_gap_eV": 0.22, "onset_of_direct_absorption_at_10_per_μm_eV": 2.35, "direct_absorption_at_589_nm_per_μm": 5.0, "efficiency_of_an_ideal_solar_cell_0.5_μm_thick_by_direct_absorption_percent": 27.7}, "structure": {"cell": {"a": 12.36, "b": 5.795, "c": 5.834, "beta": 117.7}, "sites": [["Cd", "4c", 0.1293, 0, 0.871], ["Ge", "4c", 0.1265, 0.4873, 0.3812], ["As", "2a", 0, 0.7148, 0], ["P", "2b", 0, 0.2734, 0.5], ["P", "4c", 0.2496, 0.2396, 0.2847]], "relaxed_in": "r²SCAN", "starting_structure": "a calculated one from the Open Quantum Materials Database"}, "ground_state": {"method": "r²SCAN", "program": "dft", "energy_above_hull_meV_per_atom": 3, "magnetic_order": "none"}, "notes_on_the_results": {"notes": ["Every transition is moved up by 0.40 eV, which makes the least direct gap 1.35 eV, as in HSE06. That is also its band gap.", "The transition across r²SCAN's least direct gap, at Γ, is allowed: its Kane energy 2|p|²/m is 4.4 eV, as a mean over polarisations.", "Some polarisation reaches 1 per μm at 1.40 eV, and at 1.64 eV all of them do, a spread of 0.24 eV.", "Up to 8 eV, the mean ε₂, smoothed, has peaks of 13 at 2.8 eV and 15 at 4.4 eV.", "Light of 589 nm lies above the direct gap, so the index there is the real part of a complex one, which we haven't tested and which can change fast with the wavelength. The mean index rises by 0.6325 from 656 to 486 nm, for an Abbe number of 4.7, which doesn't count, since the crystal absorbs at or near those wavelengths.", "Sunlight (AM1.5G) offers 34.7 mA/cm² above the band gap of 1.35 eV, of which a film 500 nm thick on a mirror, with no reflection at its front, absorbs 28.7. With only the radiative loss of a perfect absorber with that gap, a film's efficiency would be 27.7%.", "The remaining notes are on the crystal's structure and ground state.", "At its size, the gap in r²SCAN is typically 20 to 40% too narrow, by our tests, and can be under half the real one."]}, "run_times": {"this_property": ["HSE06 single point with band energies (8 atoms, 75 k-points, bands at 3 k-points): 44 s on 16 vCPUs (AMD EPYC).", "r²SCAN single point with independent-particle optics, 2 runs (8 atoms, 200 k-points): 50 s (1 k-point for the optics, 13 empty bands) and 19 min (35 empty bands) on 4 vCPUs (Intel Xeon).", "Together these used 93 vCPU-minutes."]}}